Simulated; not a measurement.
{"formula": "LiCu2VSe4", "space_group": "P-42m", "property": "relaxed structure and formation energy", "method": {"name": "r²SCAN", "program": "dft", "known_error": "On compounds other than oxides and halides in our tests, it missed measured formation enthalpies by 0.06 eV per atom and volumes by 1.6% on average. Its competing phases and elements may have used any of our builds. Put on one zero, their energies agreed within 0.13 meV per atom in nine of ten, but about one magnetic run in fifty ended in another state."}, "notes": ["A learned potential took the relaxation's first steps, and DFT finished it. No distortion of lower symmetry was looked for, except any that an order of spins or orbitals brings, so the crystal may be unstable against one.", "The hull is built from a list of measured and predicted phases of these elements, in the same method. Most of those were relaxed by a learned potential and then loosely by DFT, which in a few left the potential's cell as it was.", "In our tests the cohesive energies of 22 transition metals missed by 0.4 eV per atom on average, and a compound carries its elements' errors in proportion.", "The formation energy is relative to bcc Li, fcc Cu, bcc V and trigonal Se.", "Our list of phases has no other structure of this formula, so none was compared.", "r²SCAN puts Cu's and Ag's filled d levels too high, so such a compound's gap is typically 0.6 to 1.1 eV too narrow, and can close."], "structure": {"cell": {"a": 5.553, "c": 6.183}, "sites": [["Li", "1a", 0, 0, 0], ["Cu", "2f", 0.5, 0, 0.5], ["V", "1c", 0, 0, 0.5], ["Se", "4n", 0.2398, 0.2398, 0.279]], "relaxed_in": "r²SCAN", "before_relaxation": {"source": "a calculated one, made by putting other elements into a structure from the Materials Project or the Crystallography Open Database and relaxing it with the learned potential PET-OMat", "space_group": "P-42m", "cell": {"a": 5.591, "c": 6.235}, "sites": [["Li", "1a", 0, 0, 0], ["Cu", "2f", 0.5, 0, 0.5], ["V", "1c", 0, 0, 0.5], ["Se", "4n", 0.2393, 0.2393, 0.2778]]}}, "values": {"formation_energy_eV_per_atom": -0.757, "energy_above_hull_meV_per_atom": 3, "cohesive_energy_eV_per_atom": 3.78, "band_gap_eV": 0.89, "gap_is_direct": false, "least_direct_gap_eV": 1.02, "density_g_per_cm3": 4.36, "volume_Å3_per_atom": 23.83, "magnetic_order": "none", "dimensions_of_bonding": 3, "is_polar": false, "nearest_neighbours_Å": {"V–Se": 2.33, "Cu–Se": 2.39, "Li–Se": 2.55}, "neighbours": {"Li": "4 Se at 2.55 Å [LiSe₄ tetrahedron, angles 95 to 117°]", "Cu": "4 Se at 2.39 Å and 2 V at 2.78 Å [CuSe₄ tetrahedron, angles 106 to 112°]", "V": "4 Se at 2.33 Å and 4 Cu at 2.78 Å [VSe₄ tetrahedron]", "Se": "1 V at 2.33 Å, 2 Cu at 2.39 Å and 1 Li at 2.55 Å"}, "shortest_distances_of_other_pairs_Å": {"Li–V": 3.09, "Cu–Cu": 3.93}, "lowest_mixture_of_other_formulas": [{"formula": "Cu3VSe4", "space_group": "P-43m", "share_of_atoms": 0.667, "formation_energy_eV_per_atom": -0.576, "structure_is_from": "the Materials Project"}, {"formula": "Li2Se", "space_group": "Fm-3m", "share_of_atoms": 0.165, "formation_energy_eV_per_atom": -1.429, "structure_is_from": "the Materials Project"}, {"formula": "LiV2Se4", "space_group": "C2/m", "share_of_atoms": 0.106, "formation_energy_eV_per_atom": -1.046, "structure_is_by_analogy": true}, {"formula": "V2Se9", "space_group": "C2/c", "share_of_atoms": 0.062, "formation_energy_eV_per_atom": -0.478, "structure_is_from": "the Materials Project"}], "energy_above_that_mixture_meV_per_atom": 3}, "notes_on_the_results": {"notes": ["Through its 4 Se, Li shares edges with 2 V, and corners with 8 Cu. Through its 4 Se, Cu shares edges with 2 V, and corners with 4 Li and 4 Cu (Cu–Se–Cu 110°). Through its 4 Se, V shares edges with 2 Li and 4 Cu.", "No lower state came from starting with parallel spins.", "The band gap is indirect, from M to Γ. The least direct gap lies at M."]}, "run_times": {"relaxation_and_ground_state": ["r²SCAN single point, 5 runs (8 atoms): from 8 s (64 k-points, light settings) to 23 s (192 k-points) on 4 vCPUs (Intel Xeon), summing to 96 s.", "r²SCAN relaxation (8 atoms, 96 k-points, 5 steps): 24 s on 4 vCPUs (Intel Xeon).", "r²SCAN single point with band energies, 2 runs (8 atoms, 128 k-points): 32 s (bands at 24 k-points) and 34 s (bands at 88 k-points) on 4 vCPUs (Intel Xeon).", "Together these used 12 vCPU-minutes."]}}